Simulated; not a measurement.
{"formula": "C20H36N2O4", "space_group": "P-1", "property": "Bader charges", "method": {"name": "r²SCAN+rVV10, with Bader's analysis of the density", "program": "our DFT code", "known_error": "In our tests on over 100 crystals, our DFT code's and VASP's mean charges of an element differed by 0.01 e in the median, and by about 0.3 e at most, in perchlorates, where our DFT code's match a calculation with all the electrons."}, "notes": ["Sites are numbered by element in the order of the structure's list, and are given only where an element's atoms differ by 0.05 e or more.", "A Bader charge is not an oxidation state: in a salt it's usually smaller, and in an alloy it also counts how the atoms share the space.", "Our own script averages the atoms' charges, and gives any maximum of the density on a bond between two like atoms of a non-metal or metalloid to those atoms.", "The remaining notes are on the crystal's structure and ground state.", "In a crystal of molecules, the gap in r²SCAN+rVV10 was typically 35 to 45% narrower than by G₀W₀ in our tests."], "structure": {"cell": {"a": 5.375, "b": 6.777, "c": 14.37, "alpha": 83.85, "beta": 82.87, "gamma": 75.92}, "sites": [["C", "2i", 0.0177, 0.2374, 0.1996], ["C", "2i", 0.0354, 0.7979, 0.5172], ["C", "2i", 0.0227, 0.011, 0.2157], ["C", "2i", 0.1692, 0.0886, 0.5302], ["C", "2i", 0.1811, 0.6453, 0.8654], ["C", "2i", 0.1822, 0.419, 0.8805], ["C", "2i", 0.2378, 0.6663, 0.2876], ["C", "2i", 0.2459, 0.8895, 0.2694], ["C", "2i", 0.3744, 0.2962, 0.9466], ["C", "2i", 0.4421, 0.5359, 0.3447], ["H", "2i", -0.0185, 0.3051, 0.2674], ["H", "2i", -0.0122, 0.4037, 0.9085], ["H", "2i", 0.0675, 0.6341, 0.5327], ["H", "2i", 0.0355, 0.9477, 0.1476], ["H", "2i", 0.0503, 0.649, 0.3228], ["H", "2i", 0.1608, 1.0091, 0.7462], ["H", "2i", 0.1421, 0.7123, 0.9335], ["H", "2i", 0.2099, 0.2554, 0.1698], ["H", "2i", 0.2201, 0.3539, 0.8122], ["H", "2i", 0.2424, 0.9557, 0.3359], ["H", "2i", 0.2549, 0.5952, 0.2215], ["H", "2i", 0.3041, 0.1608, 0.5558], ["H", "2i", 0.3378, 0.3557, 0.0159], ["H", "2i", 0.3732, 0.6643, 0.8361], ["H", "2i", 0.3647, 0.1359, 0.956], ["H", "2i", 0.4288, 0.9031, 0.2294], ["H", "2i", 0.431, 0.7416, 0.6058], ["H", "2i", 0.4277, 0.6988, 0.0805], ["O", "2i", 0.3943, 0.4019, 0.6228], ["O", "2i", 0.4258, 0.3427, 0.3561], ["N", "2i", 0.2031, 0.8869, 0.547]], "relaxed_in": "r²SCAN+rVV10", "starting_structure": "a measured one from the Crystallography Open Database"}, "values": {"mean_charges_e": {"C": 0.29, "H": 0.05, "O": -1.25, "N": -1.31}, "charges_of_unlike_sites_e": {"C1": 0.03, "C2": 0.56, "C3": 0.03, "C4": 0.54, "C5": 0.03, "C6": 0.04, "C7": -0.01, "C8": 0.04, "C9": -0.01, "C10": 1.65, "H1": 0.0, "H2": -0.02, "H3": 0.12, "H4": -0.02, "H5": 0.06, "H6": -0.01, "H7": -0.02, "H8": -0.02, "H9": 0.0, "H10": 0.0, "H11": 0.04, "H12": 0.15, "H13": 0.0, "H14": -0.01, "H15": 0.0, "H16": 0.0, "H17": 0.63, "H18": -0.01}, "mean_basin_volumes_Å3": {"C": 8.2, "H": 6.4, "O": 17.6, "N": 14.0}}, "ground_state": {"method": "r²SCAN+rVV10", "program": "our DFT code", "energy_above_hull_meV_per_atom": 97, "magnetic_order": "none"}, "notes_on_the_results": {"notes": ["The remaining notes are on the crystal's structure and ground state.", "Its volume ends 9% smaller than in the measured structure from which it began. The calculation leaves out thermal and zero-point expansion."]}, "run_times": {"this_property": ["Our DFT code, r²SCAN+rVV10 single point with Bader charges (62 atoms, 84 k-points): 42 s on 16 vCPUs (AMD EPYC)."]}}